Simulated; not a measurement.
{"formula": "Cu2CoB2O6", "space_group": "P2_1/c", "property": "dielectric response", "method": {"name": "r²SCAN+U (U = 2.3 eV on Co) finite displacements for the vibrations and the Born charges, by forces and Berry phases, and HSE06 perturbation theory for the electronic permittivity, at 0 K, in its magnetic order", "program": "dft", "known_error": "In our tests of this method on magnetic insulators in which HSE06 gave a value, most of them with a U, the electronic permittivity was typically 5% from the measured one (12 crystals, whose mean errors reached 10%), and the static one typically 7% (15, many measured at room temperature, whose mean errors reached 21%)."}, "notes": ["Perturbation theory here doesn't take r²SCAN with spin, so the electronic permittivity is HSE06's, on the same structure.", "The indices and the reflectance, at normal incidence, hold well below the gap and above the vibrations, and the polarisability is by Clausius and Mossotti's relation. A single permittivity is a mean over directions, and the single index and the reflectance follow from the mean electronic permittivity. The principal indices are listed lowest first, and the birefringence is their spread.", "Tensors have x along a and y in the plane of a and b, and a Born tensor is that of the atom at its site's listed position, with a row for each direction of the field. An element's sites are numbered in the structure's order.", "The listed frequencies are harmonic, at Γ and transverse, with each degenerate set given once. Stability away from Γ wasn't calculated.", "The remaining notes are on the crystal's structure and ground state.", "r²SCAN binds monovalent Cu in oxides too weakly against divalent Cu and the metal, by about 0.1 eV for each Cu atom in our test against measurement. So it makes Cu₂O unstable against CuO and Cu, though the real one is stable.", "r²SCAN+U can choose the wrong magnetic order, or give one to a crystal that really has none."], "caution": "Some of these results are doubtful; see the notes after them.", "structure": {"cell": {"a": 3.243, "b": 14.854, "c": 9.137, "beta": 93.91}, "sites": [["Cu", "4e", 0.1647, 0.2414, 0.1227], ["Cu", "4e", 0.1836, 0.0438, 0.6382], ["Co", "4e", 0.3213, 0.6365, 0.6257], ["B", "4e", 0.3093, 0.652, 0.0957], ["B", "4e", 0.3681, 0.0806, 0.1638], ["O", "4e", 0.1597, 0.1559, 0.7388], ["O", "4e", 0.1917, 0.117, 0.0374], ["O", "4e", 0.1737, 0.5727, 0.0376], ["O", "4e", 0.2657, 0.7329, 0.0292], ["O", "4e", 0.4258, 0.5054, 0.7008], ["O", "4e", 0.489, 0.1522, 0.2627]], "relaxed_in": "r²SCAN+U (U = 2.3 eV on Co)", "starting_structure": "a measured one from the Crystallography Open Database"}, "values": {"static_permittivity": 7.1, "electronic_permittivity": 3.58, "ionic_permittivity": 3.52, "refractive_index": 1.89, "principal_refractive_indices": [1.753, 1.925, 1.989], "birefringence": 0.236, "reflectance_below_the_gap": 0.095, "electronic_polarisability_Å3_per_formula_unit": 12.1, "static_permittivity_tensor": [[6.87, 0, -0.56], [0, 7.01, 0], [-0.56, 0, 7.42]], "electronic_permittivity_tensor": [[3.18, 0, 0.24], [0, 3.96, 0], [0.24, 0, 3.6]], "born_charges_e": [{"site": "Cu1", "mean": 1.84, "tensor": [[1.58, -0.28, 0.15], [-0.26, 2.24, 0.15], [0.23, 0.06, 1.7]]}, {"site": "Cu2", "mean": 1.79, "tensor": [[1.57, -0.13, 0.22], [-0.21, 2.06, 0.23], [0.25, 0.14, 1.73]]}, {"site": "Co", "mean": 2.21, "tensor": [[2.27, -0.25, 0.13], [-0.15, 1.85, -0.69], [0.01, -0.42, 2.51]]}, {"site": "B1", "mean": 2.22, "tensor": [[1.23, 0, 0.7], [0.38, 2.97, 0.4], [0.61, -0.29, 2.45]]}, {"site": "B2", "mean": 2.41, "tensor": [[1.1, -0.12, 0.63], [-0.34, 3.62, -0.91], [0.61, -0.67, 2.52]]}, {"site": "O1", "mean": -1.44, "tensor": [[-1.44, -0.15, 0.06], [0.04, -1.57, -0.16], [0.08, -0.14, -1.32]]}, {"site": "O2", "mean": -1.96, "tensor": [[-1.42, 0.23, -0.37], [0.34, -1.96, 0.34], [-0.32, 0.36, -2.5]]}, {"site": "O3", "mean": -1.63, "tensor": [[-1.19, -0.28, -0.22], [-0.43, -2.32, -0.41], [-0.28, -0.3, -1.38]]}, {"site": "O4", "mean": -1.73, "tensor": [[-1.33, 0.14, -0.21], [-0.08, -2.13, 0.21], [-0.18, 0.47, -1.74]]}, {"site": "O5", "mean": -1.87, "tensor": [[-1.22, -0.1, -0.24], [-0.19, -2.97, -0.52], [-0.24, -0.61, -1.44]]}, {"site": "O6", "mean": -1.82, "tensor": [[-1.16, -0.17, -0.83], [0.15, -1.79, 0.3], [-0.76, -0.29, -2.53]]}], "infrared_active_frequencies_cm-1": [52, 88, 94, 98, 105, 120, 141, 143, 148, 152, 158, 171, 174, 185, 190, 194, 194, 199, 202, 216, 227, 238, 243, 248, 260, 296, 311, 326, 334, 380, 392, 394, 398, 405, 406, 485, 493, 517, 536, 549, 551, 614, 624, 639, 639, 649, 650, 653, 654, 709, 715, 835, 840, 1025, 1031, 1139, 1153, 1262, 1269, 1380, 1387, 1469, 1538], "permittivity_that_each_adds": [0.0, 0.01, 0.0, 0.0, 0.01, 0.02, 0.22, 0.0, 0.14, 0.12, 0.01, 0.0, 0.11, 0.32, 0.04, 0.0, 0.13, 0.04, 0.0, 0.16, 0.01, 0.01, 0.01, 0.0, 0.16, 0.01, 0.0, 0.26, 0.14, 0.21, 0.16, 0.06, 0.02, 0.0, 0.2, 0.06, 0.04, 0.01, 0.01, 0.01, 0.01, 0.03, 0.03, 0.08, 0.0, 0.06, 0.0, 0.03, 0.05, 0.0, 0.0, 0.01, 0.0, 0.02, 0.0, 0.2, 0.0, 0.02, 0.02, 0.01, 0.13, 0.1, 0.03], "other_optical_frequencies_cm-1": [46, 84, 91, 91, 98, 118, 127, 136, 143, 144, 149, 161, 162, 167, 169, 176, 178, 184, 192, 194, 199, 204, 218, 227, 243, 253, 255, 269, 280, 306, 350, 351, 368, 369, 388, 389, 398, 408, 489, 501, 522, 534, 535, 552, 623, 637, 639, 640, 649, 650, 664, 667, 704, 710, 850, 851, 1035, 1041, 1149, 1169, 1265, 1276, 1389, 1422, 1469, 1474], "highest_polar_longitudinal_frequency_cm-1": 1564}, "ground_state": {"method": "r²SCAN+U", "program": "dft", "energy_above_hull_meV_per_atom": 47, "magnetic_order": "antiferromagnetic"}, "notes_on_the_results": {"notes": ["Of the 3.52 that the ions add to the mean permittivity, 0.32 comes from the vibration at 185 cm⁻¹ (kinetic energy 53% O, 33% Co and 12% Cu). The lowest vibration that adds 0.1 or more is at 141 cm⁻¹ (45% O and 42% Cu), and adds 0.22. The polar vibrations' mean frequency, weighted by what each adds and taken over inverse squares, is 247 cm⁻¹. That leaves out those under 141 cm⁻¹, which together add only 0.03.", "The lowest optical vibration's kinetic energy is 45% Cu, 27% O and 26% Co, and the highest one's 73% B and 27% O.", "Where the gap without exact exchange is narrow or closed, as it is here, HSE06's electronic permittivity can be far off.", "The structure's symmetry forbids piezoelectricity.", "A comparison in PBEsol, with a U of 3.32 eV on Co and 7 eV on Cu, on the crystal relaxed again, gave no result. One of its runs stopped before its end. That relaxation, and any run in PBEsol with phonons or Berry phases, count in this record's times, but not in its values.", "The remaining notes are on the crystal's structure and ground state.", "The crystal has moments on Cu, which has no U, and in our tests on such compounds the gap in r²SCAN+U was typically a third of HSE06's."]}, "run_times": {"this_property": ["r²SCAN+U finite-difference Γ-point phonons with their ground state (44 atoms, 60 k-points, spin-polarised): 3.9 h on 16 vCPUs (Intel Xeon).", "r²SCAN+U single point with Berry-phase polarisation, 67 runs (44 atoms, 144 k-points, spin-polarised): 2.7 to 7.7 min each on 16 vCPUs, summing to 5.4 h.", "HSE06 single point (44 atoms, 20 k-points, spin-polarised): 44 min on 16 vCPUs (Intel Xeon).", "HSE06 DFPT permittivity and Born charges with their ground state (44 atoms, 20 k-points, further k-points of its own for the field's response, spin-polarised): 24 min on 32 vCPUs (Intel Xeon).", "PBEsol+U single point, 3 runs (44 atoms, spin-polarised): from 27 s (24 k-points) to 89 s (96 k-points) on 16 vCPUs (Intel Xeon), summing to 2.6 min.", "PBEsol+U search for the lowest filling of the orbitals (44 atoms, 10 k-points, spin-polarised, light settings): 2.5 min on 16 vCPUs (Intel Xeon).", "PBEsol+U relaxation (44 atoms, 24 k-points, spin-polarised, 6 steps): 63 s on 16 vCPUs (Intel Xeon).", "PBEsol+U single point with band energies, 2 runs (44 atoms, 96 k-points, spin-polarised): 78 s (bands at 20 k-points) and 3.6 min (bands at 64 k-points) on 16 vCPUs (Intel Xeon).", "PBEsol+U DFPT Γ-point phonons, permittivity and Born charges with their ground state, unfinished (44 atoms, 60 k-points, spin-polarised): 15 h on 16 vCPUs (Intel Xeon).", "Together these used 418 vCPU-hours."]}}